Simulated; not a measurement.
{"formula": "HgIn2Te4", "space_group": "I-4", "property": "large polarons", "method": {"name": "r²SCAN+rVV10, by Fröhlich's model and Feynman's solution of it, from the band masses, the Born charges and the vibrations at Γ, with the response to a field in r²SCAN", "program": "dft", "known_error": "In our tests on six simple semiconductors and halides, the electrons' coupling lay within 20% of the value that follows from measurements in five (listed by Devreese, arXiv:cond-mat/0004497) and was half of it in CuCl (whose measured phonon we took from memory), and holes, edges of d or f bands and compounds of Pb, Bi or Po weren't tested."}, "notes": ["Spin–orbit coupling is left out. Where an edge is made of the levels of Hg or In or Te, other than s levels, it can change that carrier's mass severalfold, and the other values change with the mass.", "Masses are in electron masses, at the polar phonons' energy from each band edge, and α is the Fröhlich coupling. The model leaves out short-range forces, which can trap a carrier whatever its α.", "The remaining notes are on the crystal's structure and ground state.", "Without spin–orbit coupling, a narrow gap in r²SCAN+rVV10 of a compound of Sb, Te, Hg or Tl can be too wide as well as too narrow.", "With spin–orbit coupling a gap in r²SCAN+rVV10 is usually too narrow, so it needn't be nearer the real one than the gap without."], "caution": "Some of these results are doubtful; see the notes after them.", "structure": {"cell": {"a": 6.284, "c": 12.457}, "sites": [["Hg", "2a", 0, 0, 0], ["In", "2b", 0, 0, 0.5], ["In", "2c", 0, 0.5, 0.25], ["Te", "8g", 0.2221, 0.2732, 0.6383]], "relaxed_in": "r²SCAN+rVV10", "starting_structure": "a measured one from the Crystallography Open Database"}, "values": {"electron_frohlich_coupling": null, "electron_polaron_binding_meV": null, "electron_polaron_mass_m_e": null, "hole_frohlich_coupling": null, "hole_polaron_binding_meV": null, "hole_polaron_mass_m_e": null, "mean_longitudinal_polar_phonon_meV": null}, "ground_state": {"method": "r²SCAN+rVV10", "program": "dft", "energy_above_hull_meV_per_atom": 0, "magnetic_order": "none"}, "notes_on_the_results": {"notes": ["A polar vibration is so soft that the coupling depends on small errors in the forces. The lowest polar one lies at 37 cm⁻¹, and its kinetic energy is 45% Hg, 40% Te and 15% In. Adding (2.5 meV)² to the square of each vibration's energy changes the coupling by more than our limit of 8%.", "ε∞ is 9.71 and ε₀ is 13.9, and 1/ε∞ − 1/ε₀, as a mean over directions, is 0.0309. The longitudinal polar modes that screen most lie between 5 and 23 meV. One mean stands for them only roughly. Of all this, only ε∞ counts as a value.", "Electrons, at Γ: the conductivity mass is 0.099, and α uses ⟨√m⟩² = 0.10. Summed over the polar modes, α is 0.30, and with a mean phonon of 16 meV the length √(ħ/2mω) is 49.1 Å. The polaron is bound by 4.7 meV, and its mass is 0.10. None of these numbers for the electrons counts as a value, since they rest on that soft vibration.", "Holes, at Γ: the conductivity mass is 0.38, and α uses ⟨√m⟩² = 0.38, over 2 bands. Summed over the polar modes, α is 0.58, and with a mean phonon of 16 meV the length √(ħ/2mω) is 25.2 Å. The polaron is bound by 9.2 meV, and its mass is 0.42. By direction and band, the masses run from about 0.077 to 2.1 or more, so one mass stands for them only roughly. None of these numbers for the holes counts as a value, since they rest on that soft vibration.", "With so narrow a calculated gap, ε∞ and a light band's mass can be far off, and the polarons' values with them."]}, "run_times": {"this_property": ["r²SCAN+rVV10 finite-difference Γ-point phonons with their ground state (7 atoms, 5×5×5 k-mesh): 4.4 min on 4 vCPUs (Intel Xeon 6975P-C).", "r²SCAN DFPT permittivity and Born charges with their ground state (7 atoms, 5×5×5 k-mesh, 9×9×9 k-mesh for the density and further k-points of its own for the field's response): 79 s on 16 vCPUs (AMD EPYC).", "r²SCAN+rVV10 single point with band energies (7 atoms, 5×5×5 k-mesh, bands at 49 k-points): 23 s on 4 vCPUs (AMD EPYC).", "Together these used 40 vCPU-minutes."]}}